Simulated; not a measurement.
{"step": "SiH3F* → SiH2F* + H*", "face": "NiSi₂(111)", "about": "Part of a network of reactions for the thermal atomic layer deposition of NiSi2 on itself. The slab was cut from the crystal at rev-vdW-DF2's lattice (a = 5.437 Å), and is 10.9 Å thick, with its lowest 50% of atoms held and Si outermost. In rev-vdW-DF2 it had the lowest surface energy of 18 endings of 9 low-index faces that aren't polar, each in its smallest cell, at chemical potentials midway between those of the film's equilibria with its two neighbouring solids. In rev-vdW-DF2's tests of this slab with Cl, CO and an adatom, a finer k-mesh than the energies' moved an energy of adsorption by up to 0.02 eV (2.5%), a wider cell (where the site was the same) by 0.009 eV (1.1%), and more held layers by 0.01 eV (1.2%), where the percentages are of those energies' mean size.", "method": "Plane-wave PAW DFT in our DFT code. rev-vdW-DF2 made the structures and vibrations, from starts that learned potentials proposed, and r²SCAN+rVV10, optB88-vdW and RPBE are single points on those structures. optB88-vdW is close kin to rev-vdW-DF2, so their agreement shows little, and RPBE has no dispersion, so it binds large fragments too weakly. A star marks what is adsorbed. Each fragment is alone in its cell on a clean face, where a film that grows is crowded and rough. Energies are electronic, with no zero-point energy unless they say so. The slab is Ni36Si72, with its lowest 54 atoms held, in a cell of 1.15 nm² by 27.5 Å, with a dipole correction. Its k-mesh is 2×2 shifted for structures and 3×3 shifted for energies, which are extrapolated from a Gaussian smearing of 0.2 eV. Each energy had a search for lower electronic states. rev-vdW-DF2's also tested for a magnet, and the other methods have spin only where it found one. Wavenumbers are with the slab held still, so by the reduced mass the stretch of a bond to one of its atoms is too low, by up to about half where that atom is much the lighter. Reactants and products are each at their lowest found, and apart, from runs that aren't among those timed here. For a metal complex that any cycle doses, a whole silane, H2, O2, O3 and N2O, that is only among the forms in which it lands from the gas. Free molecules and solids were relaxed in rev-vdW-DF2 too, in cells and meshes of their own, and each method has one cutoff for them and the slab. Atoms count as bonded within 1.22 times the sum of their covalent radii plus 0.1 Å, and hollows of different stacking aren't told apart.", "search": "The learned potential PET-MAD began 18 scans and 40 guesses with the bonds half made, and refined the lowest, which it also tried at 24 other places. Another learned potential climbed from 32 copies of the lowest tops. DFT tried 4 of the lowest paths, and a lower one may exist. Moves between sites and conformers are taken to be faster than the step. One calculator jumped between all these structures, which is the likely cause of any warning on its trajectory's energy.", "known_errors": ["Against 15 barriers of small molecules on Ru, Rh, Ir and NiAl, derived from measurements (three are those of functionals that match molecular beams, one of them RPBE), the mean absolute error was 0.41 eV (46% of the mean size) in rev-vdW-DF2, 0.50 (55%) in r²SCAN+rVV10, 0.35 (39%) in optB88-vdW and 0.16 (18%) in RPBE. On average rev-vdW-DF2 put the 7 from the gas 0.56 eV (77%) too low, the 5 splittings on the surface 0.29 eV (31%) too low and the 3 recombinations 0.28 eV (22%) too high. In rev-vdW-DF2, 29 differences between them of over 0.2 eV (0.87 on average) were 58% off, and 86% had the right sign. So rev-vdW-DF2 missed our pass mark (0.2 eV and 25%, with differences under 50% off and 85% right in sign). RPBE met it. Trends between faces are barely tested. No measured case had a halogen, a precursor or a large ligand, or was on Mo or a silicide.", "A random 162 steps were searched again on PET-MAD alone, about three times as hard and from another seed. In rev-vdW-DF2 its top was over 0.1 eV lower (about 14% of a typical barrier) in 24, and that much higher in 11. Only 10 of the lower ones were converged saddles that lead to the products, and those were at most 0.5 eV lower.", "As a test of the program alone, VASP made r²SCAN+rVV10 single points on the same structures for 1099 steps of smaller fragments without spin. Its barriers differed from our DFT code's by a mean 0.004 eV (0.6% of their mean size), and by at most 0.03."], "outcome": "The top is a saddle that was converged on DFT's forces, with a negative curvature along its mode. DFT relaxations from its two sides gave the structures before and after it. Those could stop at 0.05 eV/Å, so either may be a shelf and no true minimum.", "top_above_the_reactants_eV": {"rev-vdW-DF2": 0.73, "r²SCAN+rVV10": 0.69, "optB88-vdW": 0.81, "RPBE": 0.87, "range": "0.18 eV, 23% of their mean size (0.12 eV without RPBE)"}, "top_above_the_free_molecule_eV": {"rev-vdW-DF2": 0.48, "r²SCAN+rVV10": 0.44, "optB88-vdW": 0.51, "RPBE": 0.96, "range": "0.52 eV, 87% of their mean size (0.07 eV without RPBE)", "signs": "agree"}, "reaction_energy_eV": {"rev-vdW-DF2": -0.67, "r²SCAN+rVV10": -0.9, "optB88-vdW": -0.67, "RPBE": -0.59, "range": "0.31 eV, 44% of their mean size (0.23 eV without RPBE)", "signs": "agree"}, "rates": {"about": "By transition-state theory, at kT/h over the highest in free energy of the top and the two sides, with no tunnelling, diffusion or count of equivalent paths. Where two fragments meet, a constant is per site, and is to be multiplied by both coverages. The adsorbate's atoms vibrate harmonically on a rigid slab, with imaginary modes and those under 50 cm⁻¹ raised to that, which understates the entropy of what is loosely bound.", "°C": [200, 300, 400], "forward": {"rev-vdW-DF2_zero_point_change_to_the_top_eV": -0.08, "rev-vdW-DF2_prefactor_over_the_top_at_300_°C_per_s": "4.9e+11", "log10_rate_constant_per_s": {"rev-vdW-DF2": [4.7, 6.0, 6.8], "r²SCAN+rVV10": [5.1, 6.3, 7.1], "optB88-vdW": [3.9, 5.3, 6.3], "RPBE": [3.3, 4.7, 5.8], "range": [1.8, 1.6, 1.3], "range_without_RPBE": [1.2, 1.0, 0.8]}}, "backward": {"rev-vdW-DF2_zero_point_change_to_the_top_eV": -0.06, "rev-vdW-DF2_prefactor_over_the_top_at_300_°C_per_s": "5.2e+12", "log10_rate_constant_per_s": {"rev-vdW-DF2": [-1.6, 0.9, 2.7], "r²SCAN+rVV10": [-3.7, -0.8, 1.3], "optB88-vdW": [-2.4, 0.3, 2.2], "RPBE": [-2.2, 0.4, 2.3], "range": [2.1, 1.7, 1.4], "range_without_RPBE": [2.1, 1.7, 1.4]}}, "from_the_gas": {"about": "Of an ideal gas that is trapped at every collision, and then either leaves or takes this step, on 15 sites a nm².", "collisions_per_site_and_s_at_10_Pa": [11000.0, 10000.0, 9600.0], "log10_chance_per_collision": {"rev-vdW-DF2": [-7.9, -7.0, -6.3], "r²SCAN+rVV10": [-7.5, -6.6, -6.0], "optB88-vdW": [-8.3, -7.2, -6.5], "RPBE": [-13.1, -11.2, -9.9], "range": [5.6, 4.6, 3.9], "range_without_RPBE": [0.8, 0.6, 0.5]}}}, "in_rev-vdW-DF2": {"apart": {"SiH3F*": "no bond to the slab", "SiH2F*": "Si to 1 Si", "H*": "H to 1 Si"}, "along_the_path": {"before": {"eV_against_the_top_on_the_structures_mesh": -0.74, "parting_Si2–H3_Å": 1.49, "bonded": "no bond to the slab"}, "top": {"eV_against_the_top_on_the_structures_mesh": 0.0, "parting_Si2–H3_Å": 1.83, "bonded": "Si to 1 Si; H to 1 Si"}, "after": {"eV_against_the_top_on_the_structures_mesh": -0.7, "parting_Si2–H3_Å": 2.77, "bonded": "Si to 1 Si; H to 1 Ni and 1 Si"}}, "at_the_top": {"bonds_to_the_slab_Å": {"Si2–Si(s)": [2.47], "H3–Si(s)": [1.61]}, "own_bonds_Å": {"F1–Si2": 1.62, "Si2–H3": 1.83, "Si2–H4": 1.5, "Si2–H5": 1.49}, "bader_charge_e": -0.36, "bader_charges_e": {"F1": -0.86, "Si2": 2.43, "H3": -0.67, "H4": -0.62, "H5": -0.64}, "work_function_eV": {"clean": 4.74, "with_it": 4.89}, "largest_move_of_a_slab_atom_Å": 0.06, "wavenumbers_cm-1": "300i 40 46 130 211 257 485 585 726 776 798 826 1551 2053 2178", "structure_Å": "F1 0.00 0.00 3.38; Si2 -0.81 0.74 2.19; H3 0.85 1.03 1.48; H4 -2.03 -0.12 2.00; H5 -1.08 2.14 2.60; Si(s) 0.32 0.69 -0.01"}}, "notes": ["SiH3F* is taken as it lands from the gas, with no full bond from its Si to the slab. A form with one may be much lower, and may be the one in which it lands on another face."], "run_times": ["a search for a fragment's poses with the learned potential PET-MAD (113 atoms): 407 s on 16 vCPUs (Intel Xeon).", "a search for a step's saddles with the learned potential PET-MAD (113 atoms): 3,399 s on 16 vCPUs (Intel Xeon).", "rev-vdW-DF2 search for a saddle and its ends in our DFT code, with the learned potential PET-MAD choosing the steps, 2 runs (113 atoms): 432 to 1,192 s each on 16 vCPUs (AMD EPYC, Intel Xeon).", "rev-vdW-DF2 relaxation of a slab in our DFT code (108 atoms): 33 s on 16 vCPUs (AMD EPYC).", "rev-vdW-DF2 single point on a slab in our DFT code, with a search for lower electronic states, 3 runs (108 to 113 atoms): 26 to 575 s each on 16 vCPUs (AMD EPYC, Intel Xeon).", "r²SCAN+rVV10 single point on a slab in our DFT code, with a search for lower electronic states, 2 runs (108 to 113 atoms): 128 to 159 s each on 16 vCPUs (AMD EPYC).", "optB88-vdW single point on a slab in our DFT code, with a search for lower electronic states, 2 runs (108 to 113 atoms): 47 to 93 s each on 16 vCPUs (AMD EPYC, Intel Xeon).", "RPBE single point on a slab in our DFT code, with a search for lower electronic states, 2 runs (108 to 113 atoms): 45 to 49 s each on 16 vCPUs (AMD EPYC).", "searches for saddles and their ends with a learned potential, and not DFT (113 atoms): 22 s on one shared H100.", "rev-vdW-DF2 force constants of an adsorbate by finite differences in our DFT code (113 atoms): 385 s on 16 vCPUs (AMD EPYC)."]}